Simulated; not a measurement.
{"formula": "RbReCl4", "space_group": "Cmcm", "property": "band gap", "method": {"name": "HSE06, without phonons or spin–orbit coupling, but for the values that name the coupling", "program": "dft", "known_error": "We have no test on such crystals, and in our tests on other compounds of early transition metals HSE06 was usually wider than the measured gap, mostly an edge of absorption, by 0.4 to 1.0 eV."}, "notes": ["The change that spin–orbit coupling makes to the gap is from HSE06 made self-consistent with it.", "Coordinates of k are in the reciprocal axes of the conventional cell."], "structure": {"cell": {"a": 10.386, "b": 14.893, "c": 11.979}, "sites": [["Rb", "4c", 0, 0.2451, 0.25], ["Rb", "8e", 0.2465, 0, 0], ["Re", "4c", 0, 0.8515, 0.25], ["Re", "8f", 0, 0.2902, 0.6486], ["Cl", "4c", 0, 0.0263, 0.25], ["Cl", "4c", 0, 0.5695, 0.25], ["Cl", "8f", 0, 0.1488, 0.5474], ["Cl", "8f", 0, 0.3766, 0.0384], ["Cl", "8g", 0.2194, 0.8819, 0.25], ["Cl", "16h", 0.2184, 0.3053, 0.6198]], "relaxed_in": "r²SCAN+rVV10", "starting_structure": "a calculated one from the Materials Project"}, "values": {"band_gap_eV": 1.64, "gap_type": "indirect, but nearly direct", "valence_top_at": "Γ", "conduction_bottom_at": "zone-boundary point k = (0, 1, 0)", "least_direct_gap_eV": 1.67, "least_direct_gap_at": "Γ", "band_gap_with_spin_orbit_eV": 1.63, "least_direct_gap_with_spin_orbit_eV": 1.66}, "ground_state": {"method": "r²SCAN+rVV10", "program": "dft", "energy_above_hull_meV_per_atom": 46, "band_gap_eV": 1.15, "band_gap_with_spin_orbit_eV": 1.12, "magnetic_order": "none"}, "run_times": {"this_property": ["HSE06 single point with band energies (36 atoms, 8 k-points, bands at 5 k-points): 62 s on 32 vCPUs (AMD EPYC).", "HSE06 single point (36 atoms, 8 k-points): 27 s on 32 vCPUs (AMD EPYC).", "HSE06+SOC single point (36 atoms, 8 k-points): 2.9 min on 32 vCPUs (AMD EPYC).", "Together these used 2.3 vCPU-hours."]}}